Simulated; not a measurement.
{"formula": "Na2MoO4", "space_group": "Fd-3m", "property": "orbital make-up of the electronic states", "method": {"name": "r²SCAN, with Löwdin's projections of the states", "program": "our DFT code", "known_error": "In our tests on 61 crystals, our DFT code and VASP agreed within 0.05 eV on a centre and 1 point on a share nine times in ten, but another choice of orbitals often changes a share by 10 to 60% of itself, and typically moves a centre by 0.1 eV, or by 0.3 for an early metal's d and 0.7 for a metal's p."}, "notes": ["Our DFT code projects the states on free atoms' orbitals, made orthogonal by Löwdin's method, and our own script averages over energy, so counts and shares are approximate.", "A shell's centre is the mean energy of the middle 80% of its filled states, over all its element's atoms, and its marks are the means around their 10% and 90% points. Its count includes its share of the bonds, so a formally empty shell has one too.", "What a shell has below the lowest energy that is counted, as in the 2s bands of N, O and F, is left out, so its count can be short.", "Energies are from the valence-band top, and states are counted down to −12 eV. A shell may have gaps between its marks, so its centre is a mean and needn't be a level. Weight in a distant band can pull a mark far out, and the centre too.", "The shares of the highest filled and the lowest empty state are means over any states that are degenerate with them. Those within 0.3 eV can differ, since a flatter band nearby can outweigh that state.", "The rest of the states lies in shells that aren't named, such as most elements' outer s, or in no orbital, as between the atoms. Most metals' empty p shells aren't projected on, so their neighbours' counts and shares take in part of that weight.", "The remaining notes are on the crystal's structure and ground state.", "In a wide-gap oxide of Ti, V, Nb, Ta, Mo or W, the gap in r²SCAN is typically 0 to 15% below the measured edge of absorption, by our tests."], "values": {"filled_shells": {"Mo 4d": {"electrons_per_atom": 3.4, "centre_eV": -3.17, "lower_mark_eV": -3.7, "upper_mark_eV": -2.6}, "O 2p": {"electrons_per_atom": 4.9, "centre_eV": -1.41, "lower_mark_eV": -3.4, "upper_mark_eV": -0.1}}, "shares_within_0.3_eV_of_the_valence_band_top_percent": {"O 2p": 98, "the rest": 2}, "shares_within_0.3_eV_of_the_conduction_band_bottom_percent": {"Mo 4d": 56, "O 2p": 36, "the rest": 8}, "shares_of_the_highest_filled_state_percent": {"O 2p": 99, "the rest": 1}, "shares_of_the_lowest_empty_state_percent": {"Mo 4d": 55, "O 2p": 34, "the rest": 11}}, "structure": {"origin_choice": 2, "cell": {"a": 9.067}, "sites": [["Na", "16c", 0, 0, 0], ["Mo", "8b", 0.375, 0.375, 0.375], ["O", "32e", 0.2621, 0.2621, 0.2621]], "relaxed_in": "r²SCAN", "starting_structure": "a measured one from the Crystallography Open Database"}, "ground_state": {"method": "r²SCAN", "program": "our DFT code", "energy_above_hull_meV_per_atom": 0, "magnetic_order": "none"}, "run_times": {"this_property": ["Our DFT code, r²SCAN single point with density of states (14 atoms, 5×5×5 k-mesh, 11×11×11 k-mesh for the density of states): 6 s on 16 vCPUs (AMD EPYC)."]}}